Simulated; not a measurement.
{"title": "On bare monoclinic HfO₂(-111), one Hf atom takes 1 CH₃COO", "sort": "removal by an acid", "process": "A model of a step in thermal atomic layer etching. Materials and reagents are varied systematically, so this pair needn't be a known or workable etch.", "surface": "bare monoclinic HfO₂(-111). The reacting atom is one of the top Hf atoms, chosen for its low coordination. It starts with 6 O as neighbours.", "notation": "Each energy is that of its equation's right side less the left, so it's negative where energy is released. What isn't in square brackets is a gas.", "series": [{"series": "On oxides, a metal atom takes 1 CH₃COO", "what_changes": "the surface", "here": "bare monoclinic HfO₂(-111)"}, {"series": "On bare monoclinic HfO₂(-111), one Hf atom takes 1 of an anionic ligand", "what_changes": "the ligand", "here": "CH₃COO"}, {"series": "On bare monoclinic HfO₂(-111), one Hf atom takes one CH₃COO after another", "what_changes": "their number", "here": 1}], "method": {"slab": "The slab was cut from the bulk crystal, with 3 trilayers, of which the lowest is held. Its back is bare and relaxed. For this record DFT relaxed all but the 36 held atoms of the slab's 108 (Hf₃₆O₇₂), in a periodic cell of 11.87 by 12.09 Å at 114° (1.31 nm²) that is 27.5 Å high.", "dft": "Plane-wave PAW DFT in our DFT code, with a cutoff of 570 eV (around which the plane waves fade out), the Γ point alone, Gaussian smearing of 0.02 eV and a dipole correction. Each gas is one molecule in a box, at the same cutoff. Structures were converged on r²SCAN+rVV10's own forces, to 0.03 eV/Å unless a doubt says otherwise, by our optimiser, in which a learned potential only chooses the next point. Each energy is then a single point with a search for lower electronic states, magnetic ones included. The values in HSE06-D3(BJ), rev-vdW-DF2, RPBE and ωB97M-V are such single points on r²SCAN+rVV10's structures, and not those methods' own minima or saddles. RPBE has no dispersion term, so can put a state that dispersion binds, as it does a large adsorbed molecule, far too high. The values on a finer k-mesh are single points on the same structures.", "search": "Each changed surface was searched with the potential PET-MAD-S 1.6, learned from r²SCAN without spin, with D3(BJ) added, in 432 relaxations from random starts, short hot dynamics, ligands placed anew, hops of anions and hops of protons. Only forms in which every ligand is whole and bonded to the reacting atom, and no other metal atom has moved by over 1.6 Å, were counted. Those counts include a deeper search, from new starts and with more moves of anions, for the surface with 1 CH₃COO on its Hf atom and 1 H on its O atoms. Molecules' shapes and spins were searched with the learned potential OrbMol-v2. DFT relaxed the lowest one or few of each, and its own lowest is given. A lower form may exist."}, "known_errors": ["This sort missed our check against whether acetylacetone etches oxide powders continuously, a little or not at all, which tests only an order. Over 9 cases, the energy of an atom's whole removal from one flat face in r²SCAN+rVV10 put 7 of 20 like pairs (35%) in the measured order, where the mark was 75% and chance gives 50%. So these energies alone don't tell which oxides an acid etches. No other acid was tested. Split afterwards, 4 of 6 pairs of one valence were right, but only 3 of the other 14. The likely reason is that these energies lack the entropy of the gas that is used up, and so favour a metal that takes more ligands.", "A search with twice the effort and another seed led DFT to a form of one of the changed surfaces over 0.1 eV lower in 11 of 46 repeated cases (by up to 1.33 eV). Those repeats were made without any deeper search. On halides, slabs with 1.5 to 2.1 times the atoms changed 12 cases' energies by 0.076 eV on average (2.1% of their mean size), and by at most 0.22. VASP, on the same structures and where it found the same total moments, changed 26 cases' energies by 0.035 eV on average (1.3% of their mean size), and by at most 0.18. A finer k-mesh changed 24 cases' energies by 0.007 eV on average (0.2% of their mean size), and by at most 0.08.", "With two or more ligands on the atom, one search alone can miss a far lower form. ", "Molecules and crystals passed our check of the changes between like cases, against measured or tabulated enthalpies, which include the vibrations that these energies lack. r²SCAN+rVV10's mean errors, with their shares of the enthalpies' mean size, were 0.17 eV (5%) for 19 sublimations of halides, 0.10 eV (9%) for 13 gaseous dimers and adducts, 0.31 eV (33%) for 9 gas reactions that each exchange two to four F for Cl (half of it from InF₃ alone) and 0.33 eV (35%) for 4 reactions that form gaseous acetylacetonates. In the first two groups its values mostly lie above the enthalpies. On r²SCAN+rVV10's structures the four shares were 4, 8, 50 and 52% in HSE06-D3(BJ); 11, 10, 39 and 46% in rev-vdW-DF2; 43, 42, 41 and 53% in RPBE; 4, 5, 35 and 24% in ωB97M-V.", "Energies are electronic ones, extrapolated to no smearing, with no zero-point, thermal or entropy terms and no spin–orbit coupling. They hold for this slab and coverage, and the slab's size wasn't varied for this case.", "These are differences between minima. No barrier was calculated, nor any decomposition of the ligands, and each gas is the one written molecule, though some would condense or form larger ones."], "values": [{"quantity": "energy to take up the last ligand from its acid", "definition": "[the starting surface] + CH₃COOH → [the surface with 1 CH₃COO on its Hf atom and 1 H on its O atoms]", "eV": {"r²SCAN+rVV10": -3.0, "HSE06-D3(BJ)": -2.9, "rev-vdW-DF2": -2.6, "RPBE": -1.58, "ωB97M-V": -3.08, "r²SCAN+rVV10 on a finer k-mesh": -3.0}, "agreement": "The 4 methods with dispersion agree on the sign, and span 0.48 eV, or 16% of r²SCAN+rVV10's value. RPBE, without dispersion, has the same sign as r²SCAN+rVV10."}], "states": {"about": "All of these are r²SCAN+rVV10's, unless a key names another method. An atom's number is its place in the cell, and a bonded neighbour is any atom within about 1.3 times the sum of the covalent radii. A slab's gap and edges are those of the whole thin slab at its k-points, surface states and underside included, so they aren't the material's own. The dipole is the whole cell's, and is positive where its positive end is on top. Numbers differ from state to state. Positions are those of the reacting atom, its ligands and their bonded neighbours, or of the atoms around a vacancy, with the vacuum along +z.", "each": [{"state": "the starting surface", "formula": "Hf₃₆O₇₂", "bonded_neighbours_Å": {"Hf99": "O106 1.97, O75 1.99, O96 2.11, O78 2.24, O102 2.26, O105 2.26"}, "bonds_that_tie_it_to_the_surface_Å": {"Hf99": [1.97, 1.99, 2.11, 2.24, 2.26, 2.26]}, "bader_charges_e": {"Hf99": 2.69}, "gap_eV": {"r²SCAN+rVV10": 4.56, "HSE06-D3(BJ)": 5.67}, "band_edges_from_the_vacuum_eV": {"r²SCAN+rVV10": {"highest_filled": -6.86, "lowest_empty": -2.3}, "HSE06-D3(BJ)": {"highest_filled": -7.54, "lowest_empty": -1.87}}, "dipole_e_Å": 0.0, "positions_Å": "O75 -0.26 2.71 12.28; O78 -3.05 3.57 12.62; O96 0.09 5.15 13.83; Hf99 -1.19 3.47 13.87; O102 -2.40 1.60 14.22; O105 -2.34 5.36 14.33; O106 0.33 2.60 14.77"}, {"state": "the surface with 1 CH₃COO on its Hf atom and 1 H on its O atoms", "formula": "Hf₃₆C₂H₄O₇₄", "other_starts_relaxed_by_dft_lie_higher_by_eV": [0.22], "bonded_neighbours_Å": {"Hf99": "O75 2.08, O96 2.10, O78 2.13, O106 2.17, O109 2.19, O105 2.20, O102 2.24", "H116": "O106 0.96"}, "bonds_that_tie_it_to_the_surface_Å": {"Hf99": [2.08, 2.1, 2.13, 2.17, 2.2, 2.24]}, "ligands'_bonds_to_metal_atoms_Å": ["CH₃COO: O109–Hf99 2.19, O112–Hf89 2.16"], "rise_from_its_starting_place_Å": 0.05, "bader_charges_e": {"Hf99": 2.77, "O109": -1.27, "O112": -1.3, "sum over the ligands": -0.73}, "gap_eV": {"r²SCAN+rVV10": 4.54, "HSE06-D3(BJ)": 5.67}, "band_edges_from_the_vacuum_eV": {"r²SCAN+rVV10": {"highest_filled": -6.21, "lowest_empty": -1.67}, "HSE06-D3(BJ)": {"highest_filled": -6.89, "lowest_empty": -1.23}}, "dipole_e_Å": 0.47, "positions_Å": "O75 -0.22 2.68 12.35; O78 -3.00 3.57 12.67; Hf89 -4.23 2.03 13.46; O96 0.09 5.13 13.84; Hf99 -1.28 3.53 13.93; O102 -2.21 1.50 14.06; O105 -2.34 5.43 14.26; O106 0.48 2.64 14.84; O109 -1.95 3.36 16.00; C110 -3.15 3.12 16.30; C111 -3.57 3.15 17.73; O112 -4.06 2.87 15.44; H113 -4.09 2.23 17.98; H114 -4.28 3.97 17.86; H115 -2.72 3.30 18.39; H116 0.38 2.19 15.68"}, {"state": "CH₃COOH", "formula": "C₂H₄O₂", "bonded_neighbours_Å": {"H1": "O2 0.97"}, "bader_charges_e": {"H1": 0.59, "O5": -1.23}}]}, "run_times": ["r²SCAN+rVV10 relaxation in our DFT code, with the learned potential PET-MAD choosing the steps, 3 runs (108 to 116 atoms): 40 to 120 s each on 16 vCPUs (AMD EPYC).", "r²SCAN+rVV10 single point in our DFT code, with a search for lower electronic states, 5 runs (108 to 116 atoms): 88 to 515 s each on 16 vCPUs (AMD EPYC, Intel Xeon).", "search for low forms with the learned potential PET-MAD and D3(BJ), 3 runs (111 to 116 atoms): 1,490 to 2,653 s each on 16 vCPUs (AMD EPYC, Intel Xeon).", "search for low forms with the learned potential PET-MAD and D3(BJ), 2 runs (108 to 111 atoms): 1,807 to 2,414 s each on 32 vCPUs (AMD EPYC).", "rev-vdW-DF2 single point in our DFT code, with a search for lower electronic states, 2 runs (108 to 116 atoms): 42 to 149 s each on 16 vCPUs (AMD EPYC, Intel Xeon).", "RPBE single point in our DFT code, with a search for lower electronic states, 2 runs (108 to 116 atoms): 43 to 170 s each on 16 vCPUs (AMD EPYC, Intel Xeon).", "HSE06-D3(BJ) single point in our DFT code, with a search for lower electronic states, 2 runs (108 to 116 atoms): 19 to 20 s each on one H200.", "ωB97M-V single point in our DFT code, with a search for lower electronic states, 2 runs (108 to 116 atoms): 45 to 54 s each on one H200.", "search for a molecule's low forms with the learned potential OrbMol-v2 (8 atoms): 14 s on 8 vCPUs (Intel Xeon).", "r²SCAN+rVV10 relaxation of a molecule in our DFT code, with the learned potential OrbMol-v2 choosing the steps (8 atoms): 18 s on 16 vCPUs (AMD EPYC).", "r²SCAN+rVV10 single point of a molecule in our DFT code, with a search for lower electronic states, 2 runs (8 atoms): 40 to 56 s each on 8 vCPUs (AMD EPYC).", "rev-vdW-DF2 single point of a molecule in our DFT code, with a search for lower electronic states (8 atoms): 25 s on 8 vCPUs (AMD EPYC).", "RPBE single point of a molecule in our DFT code, with a search for lower electronic states (8 atoms): 12 s on 8 vCPUs (AMD EPYC).", "HSE06-D3(BJ) single point of a molecule in our DFT code, with a search for lower electronic states (8 atoms): 28 s on 8 vCPUs (AMD EPYC).", "ωB97M-V single point of a molecule in our DFT code, with a search for lower electronic states (8 atoms): 117 s on 8 vCPUs (AMD EPYC)."]}